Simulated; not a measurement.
{"formula": "GaP", "crystal": "GaP", "space_group": "F-43m", "property": "how much a point defect lowers the lattice thermal conductivity", "of": {"defect": "Sn on Ga's site", "site": "4a (0, 0, 0)", "charge": 1, "unpaired_electrons": 0, "guest's_distance_from_that_site_in_r²SCAN_Å": 0.0, "masses_amu": {"Sn": 118.7, "Ga": 69.7}, "1e20_per_cm3_as_percent_of_the_atoms": 0.2}, "series": ["Defects on Ga's site in GaP, at a charge of +1, as scatterers of heat", "Sn on Ga's site in GaP, at each charge, as a scatterer of heat", "Sn on Ga's site in different crystals, at a charge of +1, as a scatterer of heat"], "method": {"programs": "VASP 6.6.1 for the forces, phono3py 4.13 for three-phonon scattering and the Boltzmann equation, FourPhonon 1.3 for four-phonon scattering, and our own scripts for the sum over the three lowest branches, isotope scattering (by Tamura's formula), relaxations, force constants and T-matrix", "steps": ["The defect's spin and starting structure were taken from a separate search of ours in VASP, among several structures.", "It was relaxed in r²SCAN in supercells of 64 and 216 sites, and from r²SCAN's structure in HSE06 and in PBEsol in 64, each at that method's own lattice constants, in a uniform background charge. Since one k-point can distort a defect in the small supercell, r²SCAN relaxed it there with 4 symmetric ones, and the force that one alone then leaves was taken out of the other two methods' relaxations. Its distances and stretching constants are given for the large supercell in r²SCAN, and for the small one in the other two.", "In each of those, force constants were calculated for the guest and its first neighbours, and for any far-moved or spin-bearing atoms and their neighbours, by moves of ±0.02 Å, with symmetry used for equivalent atoms. In r²SCAN's small supercell that was done for the nearest 17 atoms, out to about the second neighbours, and every method takes the outer ones' part from there. HSE06 and PBEsol take the change from the small supercell to the large one from r²SCAN. Further out, to about 11 Å, the change in the force constants comes from the defect's strain and the pure crystal's third-order constants.", "Each phonon's rate of scattering is the T-matrix's, which holds to all orders for one defect in an endless crystal (after Mingo and others, 2010). It's averaged over the defect's orientations, multiplied by the concentration, and added to the phonon's other rates. A rate that is given for a frequency is a weighted mean over the phonons within about 12% of it, each scaled to it as the fourth power (or within about 20% and as the square, for the pure crystal's). So near a sharp resonance it can be far from the rate at that very frequency. Mass and bonds interfere, so their separate parts don't add up to the whole. A resonance here is a frequency at which one scattering channel's phase shift rises through an odd multiple of π/2, where that channel scatters as strongly as it can. It may be sharp or very broad, and is counted only if the shift goes on by at least 0.1π before it falls back. The shifts are found with the crystal's spectrum smoothed over about 0.2% of its highest frequency, so a resonance that needs a sharper feature of that spectrum, such as a flat band's edge, isn't counted. In 200 tests on coarser grids of frequencies and wavevectors, 96% gave the same result within 3%. In the others the lowest resonance moved by up to 60%, or was found on only one grid.", "The pure crystal was relaxed in each method, at 0 K and with no thermal expansion. HSE06's was relaxed in r²SCAN with the hybrid's change in the forces and stress added, as found in a supercell of 64 atoms.", "Its harmonic force constants come from moving each atom by ±0.02 Å, in r²SCAN in a supercell of 216 atoms. HSE06's and PBEsol's are those, plus the method's own difference from r²SCAN in 64 atoms. Each supercell has one k-point, away from Γ, and a cutoff of 420 eV. The host's Ga has its d shell in the PAW core. The dipoles' long-range part has VASP's Born charges in PBEsol, and the electronic permittivity in r²SCAN from our DFT code. It's multiplied by 1.02 in HSE06 and 0.89 in PBEsol, as fitted to their distant force constants.", "Its third- and fourth-order constants were fitted to the forces in small, randomly shaken supercells, in r²SCAN and in PBEsol. HSE06 has no fit of its own. It takes r²SCAN's, with the third order multiplied by 1.01, the ratio of the two methods' cubic forces in one shaken supercell.", "The conductivity is the lattice's alone, with three-phonon, four-phonon and natural isotope scattering, and is a mean over directions unless one is named. Relaxation times were summed over a mesh of 29,791 wavevectors, except in the three lowest branches, which our own script summed over 6,000 distinct ones that crowd towards Γ. There the three- and four-phonon rates are interpolated, with the three-phonon ones near Γ calculated on meshes two and four times as fine. For longer waves than were calculated, both are taken to fall as the square of the frequency. What the full solution of the Boltzmann equation adds to the relaxation times' result was taken from a mesh of 9,261 wavevectors, and the tunnelling between branches was added."], "known_error": "This method missed our pass mark against measurements at 300 K. For 11 impurities that give few free carriers, r²SCAN's added thermal resistivity is typically off by a factor of 1.6, either way, where the mark was 1.5. The worst three are off by 2.5 to 3, and the conductivity itself typically by 22%. Of 21 pairs of their samples that differ clearly, 15 are in the right order. A twelfth impurity gave no result. It's much worse for dopants that give free carriers. For five in Si, 3C-SiC and GaN, the measured added resistivity is typically four times r²SCAN's, and can be far more, probably because the carriers' own scattering is left out. So these values aren't those of a crystal with that many free carriers. The change in the force constants is cut off beyond the nearest atoms, in every method alike. Against r²SCAN's own forces for a frozen sound wave, on ten dopants, that put the bonds' part of the scattering off by about 10% in the middle of the acoustic band, and by a typical factor of 1.5 (2.7 at worst) at the lowest frequencies tested, either way. Against published calculations of 12 defects, r²SCAN's added resistivity is within 40% for nine. For three shallow dopants it's about two to four times smaller than theirs, which we haven't explained."}, "results": {"r²SCAN": {"mean_conductivity_at_300_K_without_free_carriers_W_per_m_K": {"pure": 103, "1e17 per cm³": 103, "1e18 per cm³": 101, "1e19 per cm³": 91.3, "1e20 per cm³": 57.9, "1e21 per cm³": 26.7}, "defects_per_cm3_that_lower_it_by": {"a tenth": 8.8e+18, "half": 1.5e+20}, "with_1e20_defects_per_cm3": {"fall_at_300_K_percent": 44, "added_thermal_resistivity_at_300_K_m_K_per_kW": 7.5, "conductivity_at_300_K_with_part_of_the_scattering_W_per_m_K": {"the change of mass alone": 58.7, "the change of the bonds alone": 94.4}, "other_conductivities_W_per_m_K": {"at 200 K": {"pure": 173, "with_defects": 85.3}, "at 400 K": {"pure": 71.1, "with_defects": 44.4}, "at 600 K": {"pure": 42.1, "with_defects": 30.3}, "with boundaries that limit free paths to 20 nm, at 300 K": {"pure": 8.03, "with_defects": 6.88}, "with boundaries that limit free paths to 100 nm, at 300 K": {"pure": 22.3, "with_defects": 16.1}, "with boundaries that limit free paths to 1000 nm, at 300 K": {"pure": 58.9, "with_defects": 34.4}}, "below_which_half_of_the_heat_is_carried_by_relaxation_times_at_300_K": {"frequency_THz": {"pure": 2.1}, "free_path_nm": {"pure": 770}}, "mean_scattering_rates_of_phonons_at_300_K_per_ns": {"0.5 THz": {"by_the_defects": 0.0051, "by_their_mass_alone": 0.0047, "by_their_bonds_alone": 0.00049, "in_the_pure_crystal": 0.77}, "1 THz": {"by_the_defects": 0.1, "by_their_mass_alone": 0.093, "by_their_bonds_alone": 0.01, "in_the_pure_crystal": 5.0}, "1.5 THz": {"by_the_defects": 0.79, "by_their_mass_alone": 0.72, "by_their_bonds_alone": 0.071, "in_the_pure_crystal": 3.6}, "2 THz": {"by_the_defects": 5.8, "by_their_mass_alone": 5.2, "by_their_bonds_alone": 0.32, "in_the_pure_crystal": 3.9}, "3 THz": {"by_the_defects": 40, "by_their_mass_alone": 32, "by_their_bonds_alone": 7.5, "in_the_pure_crystal": 28}, "4 THz": {"by_the_defects": 16, "by_their_mass_alone": 16, "by_their_bonds_alone": 3.8, "in_the_pure_crystal": 160}}}, "lowest_resonance": "none up to 4.2 THz, below which over 90% of the pure crystal's heat is carried", "the_guest's_neighbours": [{"to": "4 P", "distance_Å": 2.5, "stretching_constant_eV_per_Å2": 7.6}], "Ga's_neighbours_in_the_pure_crystal": [{"to": "4 P", "distance_Å": 2.37, "stretching_constant_eV_per_Å2": 6.4}], "principal_stiffnesses_against_moving_that_atom_alone_eV_per_Å2": {"Sn": [12.9, 12.9, 12.9], "Ga in the pure crystal": [10.9, 10.9, 10.9]}}, "HSE06": {"mean_conductivity_at_300_K_without_free_carriers_W_per_m_K": {"pure": 113, "1e17 per cm³": 113, "1e18 per cm³": 111, "1e19 per cm³": 99.9, "1e20 per cm³": 62.4, "1e21 per cm³": 28.3}, "defects_per_cm3_that_lower_it_by": {"a tenth": 8.3e+18, "half": 1.4e+20}, "with_1e20_defects_per_cm3": {"fall_at_300_K_percent": 45, "added_thermal_resistivity_at_300_K_m_K_per_kW": 7.2, "conductivity_at_300_K_with_part_of_the_scattering_W_per_m_K": {"the change of mass alone": 63.1, "the change of the bonds alone": 104}, "other_conductivities_W_per_m_K": {"at 200 K": {"pure": 189, "with_defects": 91.7}, "at 400 K": {"pure": 78.3, "with_defects": 48.1}, "at 600 K": {"pure": 46.7, "with_defects": 33.0}, "with boundaries that limit free paths to 20 nm, at 300 K": {"pure": 8.41, "with_defects": 7.18}, "with boundaries that limit free paths to 100 nm, at 300 K": {"pure": 23.6, "with_defects": 16.9}, "with boundaries that limit free paths to 1000 nm, at 300 K": {"pure": 63.2, "with_defects": 36.5}}, "below_which_half_of_the_heat_is_carried_by_relaxation_times_at_300_K": {"frequency_THz": {"pure": 2.1}, "free_path_nm": {"pure": 840}}, "mean_scattering_rates_of_phonons_at_300_K_per_ns": {"0.5 THz": {"by_the_defects": 0.0049, "by_their_mass_alone": 0.0045, "by_their_bonds_alone": 0.00044, "in_the_pure_crystal": 0.75}, "1 THz": {"by_the_defects": 0.097, "by_their_mass_alone": 0.089, "by_their_bonds_alone": 0.0092, "in_the_pure_crystal": 4.4}, "1.5 THz": {"by_the_defects": 0.74, "by_their_mass_alone": 0.69, "by_their_bonds_alone": 0.063, "in_the_pure_crystal": 3.4}, "2 THz": {"by_the_defects": 5.2, "by_their_mass_alone": 4.8, "by_their_bonds_alone": 0.29, "in_the_pure_crystal": 3.5}, "3 THz": {"by_the_defects": 40, "by_their_mass_alone": 33, "by_their_bonds_alone": 6.7, "in_the_pure_crystal": 24}, "4 THz": {"by_the_defects": 16, "by_their_mass_alone": 16, "by_their_bonds_alone": 3.8, "in_the_pure_crystal": 120}}}, "lowest_resonance": "none up to 4.2 THz, below which over 90% of the pure crystal's heat is carried", "the_guest's_neighbours": [{"to": "4 P", "distance_Å": 2.49, "stretching_constant_eV_per_Å2": 8.0}], "Ga's_neighbours_in_the_pure_crystal": [{"to": "4 P", "distance_Å": 2.37, "stretching_constant_eV_per_Å2": 6.7}], "principal_stiffnesses_against_moving_that_atom_alone_eV_per_Å2": {"Sn": [13.4, 13.4, 13.4], "Ga in the pure crystal": [11.3, 11.3, 11.3]}}, "PBEsol": {"mean_conductivity_at_300_K_without_free_carriers_W_per_m_K": {"pure": 98.3, "1e17 per cm³": 98.1, "1e18 per cm³": 96.9, "1e19 per cm³": 86.9, "1e20 per cm³": 56.0, "1e21 per cm³": 26.4}, "defects_per_cm3_that_lower_it_by": {"a tenth": 8.3e+18, "half": 1.6e+20}, "with_1e20_defects_per_cm3": {"fall_at_300_K_percent": 43, "added_thermal_resistivity_at_300_K_m_K_per_kW": 7.7, "conductivity_at_300_K_with_part_of_the_scattering_W_per_m_K": {"the change of mass alone": 56.9, "the change of the bonds alone": 90.2}, "other_conductivities_W_per_m_K": {"at 200 K": {"pure": 168, "with_defects": 83.3}, "at 400 K": {"pure": 66.4, "with_defects": 42.4}, "at 600 K": {"pure": 38.3, "with_defects": 28.3}, "with boundaries that limit free paths to 20 nm, at 300 K": {"pure": 8.13, "with_defects": 7.0}, "with boundaries that limit free paths to 100 nm, at 300 K": {"pure": 22.0, "with_defects": 16.1}, "with boundaries that limit free paths to 1000 nm, at 300 K": {"pure": 56.3, "with_defects": 33.3}}, "below_which_half_of_the_heat_is_carried_by_relaxation_times_at_300_K": {"frequency_THz": {"pure": 2.0}, "free_path_nm": {"pure": 760}}, "mean_scattering_rates_of_phonons_at_300_K_per_ns": {"0.5 THz": {"by_the_defects": 0.0063, "by_their_mass_alone": 0.0057, "by_their_bonds_alone": 0.00061, "in_the_pure_crystal": 0.88}, "1 THz": {"by_the_defects": 0.13, "by_their_mass_alone": 0.12, "by_their_bonds_alone": 0.013, "in_the_pure_crystal": 3.4}, "1.5 THz": {"by_the_defects": 1.1, "by_their_mass_alone": 1.0, "by_their_bonds_alone": 0.089, "in_the_pure_crystal": 3.5}, "2 THz": {"by_the_defects": 11, "by_their_mass_alone": 10, "by_their_bonds_alone": 0.47, "in_the_pure_crystal": 5.6}, "3 THz": {"by_the_defects": 30, "by_their_mass_alone": 21, "by_their_bonds_alone": 11, "in_the_pure_crystal": 32}, "4 THz": {"by_the_defects": 15, "by_their_mass_alone": 16, "by_their_bonds_alone": 3.5, "in_the_pure_crystal": 110}}}, "lowest_resonance": "none up to 4 THz, below which over 90% of the pure crystal's heat is carried", "the_guest's_neighbours": [{"to": "4 P", "distance_Å": 2.5, "stretching_constant_eV_per_Å2": 7.4}], "Ga's_neighbours_in_the_pure_crystal": [{"to": "4 P", "distance_Å": 2.37, "stretching_constant_eV_per_Å2": 6.5}], "principal_stiffnesses_against_moving_that_atom_alone_eV_per_Å2": {"Sn": [12.2, 12.2, 12.2], "Ga in the pure crystal": [10.6, 10.6, 10.6]}}}, "agreement": "At 300 K, 1e20 of these defects per cm³ lower the mean conductivity by 44% in r²SCAN, 45% in HSE06 and 43% in PBEsol. So the methods agree closely on the added resistivity, whose largest value is 1.07 times the smallest. Beside that of the Ga that it replaces, the guest's mean stiffness is 18% higher in r²SCAN, 18% higher in HSE06 and 15% higher in PBEsol. In every method the change of mass alone scatters more than that of the bonds. None of them has a resonance in the range that was searched.", "structure": {"host": {"cell_in_Å": {"r²SCAN": {"a": 5.467}, "HSE06": {"a": 5.463}, "PBEsol": {"a": 5.474}}, "sites_in_r²SCAN": [["Ga", "4a", 0.0, 0.0, 0.0], ["P", "4c", 0.25, 0.25, 0.25]], "starting_structure": "a measured one from the Crystallography Open Database"}, "the_guest's_place_in_r²SCAN_as_fractions_of_the_cell": [0.0, 0.0, 0.0], "nearby_atoms_in_r²SCAN_in_Å_from_the_guest_with_x_along_a_and_y_in_the_plane_of_a_and_b": [["Sn", 0.0, 0.0, 0.0], ["P", 1.44, 1.44, 1.44], ["P", -1.44, -1.44, 1.44], ["P", -1.44, 1.44, -1.44], ["P", 1.44, -1.44, -1.44], ["Ga", 2.77, 2.77, -0.03], ["Ga", -2.77, -2.77, -0.02], ["Ga", -2.77, -0.02, -2.77], ["Ga", 0.03, 2.77, -2.77], ["Ga", 2.77, -0.02, 2.77], ["Ga", 0.02, -2.77, 2.77], ["Ga", 2.77, -2.77, 0.02], ["Ga", -0.02, -2.77, -2.77], ["Ga", 2.77, 0.03, -2.77], ["Ga", -2.77, 2.77, 0.02], ["Ga", -2.77, 0.02, 2.77], ["Ga", -0.02, 2.77, 2.77]]}, "notes": {"on all the methods": ["These values are for this defect alone, spread at random, with no clusters or precipitates. The higher concentrations may be far more than the crystal can dissolve.", "A charged defect comes with free carriers or with other defects that balance its charge, and their own scattering is left out, as is any heat that carriers conduct. For a shallow dopant, the free carriers can scatter more than the dopant does.", "The charge's pull on the ions is included only within the supercell. In 16 tests in r²SCAN, carrying it on to 11 Å by Coulomb's law typically raised the added resistivity by about 10% (from −4 to +21%), so it's probably a little low here, unless other charges screen that pull. The rates at the lowest frequencies typically rose by half, and at most nearly threefold, while some others fell. In 56 more tests it moved the lowest resonance by over 10% in about a tenth, and at most by a factor of two.", "Spin–orbit coupling is left out.", "In r²SCAN, the added resistivity at 1e20 per cm³ changes by under 0.1% without the finest mesh of wavevectors, by relaxation times, and by 6.5% if the second neighbours' own force constants come from the strain alone.", "The pure crystal's own force constants and scattering rates were calculated once beforehand, in 113 core-hours, which the runs below leave out.", "VASP prints its BRMIX warning once in a charged cell's first, rough run, since that starts from neutral atoms' density. That one is harmless."]}, "run_times": ["r²SCAN relaxation in VASP, 2 runs (64 to 216 atoms): 194 to 671 s each on 32 vCPUs (AMD EPYC, Intel Xeon).", "r²SCAN relaxation in VASP (64 atoms): 45 s on 16 vCPUs (AMD EPYC).", "r²SCAN force constants in VASP (64 atoms): 641 s on 16 vCPUs (AMD EPYC).", "the change in the force constants, and the supercell's stability, 4 runs: 1 to 2 s each on 4 vCPUs (AMD EPYC, Intel Xeon).", "r²SCAN force constants in VASP, 2 runs (216 atoms): 1,056 to 1,465 s each on 32 vCPUs (AMD EPYC).", "the T-matrix, and the Boltzmann equation in phono3py, 3 runs: 394 to 441 s each on 16 vCPUs (AMD EPYC).", "the scattering's phase shifts, for any resonances, 3 runs: 89 to 103 s each on 16 vCPUs (Intel Xeon).", "HSE06 relaxation in VASP (64 atoms): 270 s on 16 vCPUs (AMD EPYC).", "HSE06 force constants in VASP (64 atoms): 1,708 s on 16 vCPUs (Intel Xeon).", "PBEsol relaxation in VASP (64 atoms): 48 s on 16 vCPUs (Intel Xeon).", "PBEsol force constants in VASP (64 atoms): 142 s on 16 vCPUs (AMD EPYC)."]}